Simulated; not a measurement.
{"formula": "ScMnFeGe2", "space_group": "I-4m2", "property": "magnetic ground state among collinear orders", "method": {"name": "r²SCAN", "program": "dft", "known_error": "On metals of V to Ni other than oxides and halides in our tests, it told rightly whether a magnet has a net moment or is an antiferromagnet in 82 of 96, made strong magnets' net moments 14% too large on average, and gave moments to 13 of 22 that have no magnetic order. Its competing phases and elements may have used any of our builds. Put on one zero, their energies agreed within 0.13 meV per atom in nine of ten, but about one magnetic run in fifty ended in another state."}, "notes": ["The moments are spins alone, and a site's is that within a sphere whose radius is about 0.4 of its atom's shortest bond.", "The polarisation is averaged over about 0.1 eV.", "Moments that are too large can reverse the polarisation's sign, as they do in iron.", "r²SCAN puts the magnetic metals Cr, Fe and Co too low in energy beside many of their compounds, so one that has been made can seem unstable, most of all where that element is among its competing phases.", "In our tests r²SCAN made most magnetic metals' net moments too large, a few by over half. A weak moment can be several times too large, and even a large one may not be real."], "caution": "Some of these results are doubtful; see the notes after them.", "structure": {"cell": {"a": 3.789, "c": 10.958}, "sites": [["Sc", "2a", 0, 0, 0], ["Mn", "2c", 0, 0.5, 0.25], ["Fe", "2d", 0, 0.5, 0.75], ["Ge", "4e", 0, 0, 0.3906]], "relaxed_in": "r²SCAN", "starting_structure": "a calculated one from the Alexandria database"}, "values": {"magnetic_order": "ferromagnetic", "kind_of_order_is_decided_in_this_method": true, "net_moment_μB_per_formula_unit": 5.15, "magnetisation_T": 0.76, "site_moments_μB": {"Sc": -0.06, "Mn": 3.08, "Fe": 2.36, "Ge": -0.08}, "spin_polarisation_at_fermi_level_percent": 28, "list_of_orders": [{"order": "parallel spins", "energy_meV_per_magnetic_atom": 0}, {"order": "spins opposed in none of the Fe–Mn pairs at 2.68 Å, none of the Mn–Mn pairs at 3.79 Å and half of the Fe–Mn pairs at 5.48 Å", "energy_meV_per_magnetic_atom": 11.3}, {"order": "spins opposed in none of the Fe–Mn pairs at 2.68 Å, none of the Mn–Mn pairs at 3.79 Å and all of the Fe–Mn pairs at 5.48 Å", "energy_meV_per_magnetic_atom": 18.1}, {"order": "spins opposed in all of the Fe–Mn pairs at 2.68 Å, none of the Mn–Mn pairs at 3.79 Å and none of the Fe–Mn pairs at 5.48 Å", "energy_meV_per_magnetic_atom": 182}, {"order": "Fe opposed to Mn (spins opposed in all of the Fe–Mn pairs at 2.68 Å, none of the Mn–Mn pairs at 3.79 Å and all of the Fe–Mn pairs at 5.48 Å)", "energy_meV_per_magnetic_atom": 246}]}, "ground_state": {"method": "r²SCAN", "program": "dft", "energy_above_hull_meV_per_atom": 30}, "notes_on_the_results": {"notes": ["By their coarse meshes of k-points, the list's energies can be several meV off.", "This is the lowest state found from 15 collinear starts. The list's distances and energies, per Mn or Fe atom, are from rougher runs with fewer k-points, on the structure relaxed from parallel spins. With the two compared states relaxed and with the full k-points, the best other state of short period (spins opposed in none of the Fe–Mn pairs at 2.68 Å, none of Mn–Mn at 3.79 Å and all of Fe–Mn at 5.48 Å) lies 18.8 meV per Mn or Fe atom higher. An order that turns over less often, as with two layers up and two down, or unevenly, as with one spin in four, lies closer to parallel spins, at +12.6 meV per Mn or Fe atom with the full k-points, but isn't counted as the best other state. The list leaves out further states, from +61 up."]}}